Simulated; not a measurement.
{"formula": "Sr2CaBiN", "space_group": "P4/mmm", "property": "spin–orbit splittings at the band edges", "method": {"name": "r²SCAN with spin–orbit coupling", "program": "dft", "known_error": "In our tests on 11 semiconductors with no atom heavier than tellurium, r²SCAN's split-off energies were typically 5% under the measured ones (in Carrier and Wei, arXiv:cond-mat/0403409), while its gaps are usually too narrow, and its spin splittings have had only one test against measurement (Sakano et al., arXiv:1205.3005)."}, "notes": ["The bands, and so the gap, were made self-consistent with spin–orbit coupling, with no atom moved.", "The crystal has an inversion, which with time reversal keeps every level twofold, so no band's spins are split.", "The remaining notes are on the crystal's structure and ground state.", "The ground state's two gaps alone don't show whether spin–orbit coupling has inverted the bands.", "Without spin–orbit coupling, the gap in r²SCAN+rVV10 of a compound of Pb, Bi or Po can be far wider than the real one, as it is in PbTe and Bi₂Te₃.", "With spin–orbit coupling a gap in r²SCAN+rVV10 is usually too narrow, unless the bands are inverted, so it needn't be nearer the real one than the gap without."], "caution": "Some of these results are doubtful; see the notes after them.", "structure": {"cell": {"a": 5.196, "c": 4.903}, "sites": [["Sr", "2e", 0, 0.5, 0.5], ["Ca", "1a", 0, 0, 0], ["Bi", "1c", 0.5, 0.5, 0], ["N", "1b", 0, 0, 0.5]], "relaxed_in": "r²SCAN+rVV10", "starting_structure": "a calculated one from the Alexandria database"}, "values": {"r²SCAN_gap_without_the_coupling_eV": 0.41, "r²SCAN_gap_with_the_coupling_eV": 0.1, "valence_top_at": "Γ", "conduction_bottom_at": "Γ", "valence_spin_splitting_meV": 0, "valence_spin_splitting_coefficient_α_eV_Å": 0, "conduction_spin_splitting_meV": 0, "conduction_spin_splitting_coefficient_α_eV_Å": 0}, "ground_state": {"method": "r²SCAN+rVV10", "program": "dft", "energy_above_hull_meV_per_atom": 16, "magnetic_order": "none"}, "notes_on_the_results": {"notes": ["In so narrow a gap the coupling may have inverted the bands, which this calculation doesn't check.", "Without the coupling, the valence edge at Γ has three levels within 50 meV. With it, the second pair of levels there lies 97 meV lower than the first, and the third 635 meV lower. The closest fit to one threefold level has a split-off energy of 585 meV. That doesn't count as a value, since without the coupling another level lies 1.02 eV lower, and the coupling here may be strong enough to mingle the two.", "Without the coupling, the conduction edge isn't a threefold level that lies clear of the other bands, so it gets no split-off energy."]}, "run_times": {"this_property": ["r²SCAN single point, 2 runs (5 atoms): 6 s (72 k-points) and 7 s (288 k-points) on 4 vCPUs (AMD EPYC).", "r²SCAN single point with band energies, 2 runs (5 atoms, 180 k-points): 8 s (bands at 3 k-points) and 10 s (bands at 100 k-points) on 4 vCPUs (AMD EPYC).", "r²SCAN+SOC single point with band energies (5 atoms, 108 k-points, with a search for the band edges over many further k-points): 7 s on 16 vCPUs (AMD EPYC).", "Together these used 3.9 vCPU-minutes."]}}